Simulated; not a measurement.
{"title": "Selective deposition: HfCp(NMe₂)₃ [(cyclopentadienyl)tris(dimethylamido)hafnium] on a layer of the inhibitor Et₂S [diethyl sulfide] on bare Cu(111)", "layer": {"each_molecule_binds_by": "Et₂S → C₄H₉S* + ½ H₂", "molecules_in_the_full_cell": 4, "molecules_per_nm2": 2.7, "note": "The layer is taken as given here, whether or not it would form and last at a process's temperature."}, "notation": "A star marks what is bound to the surface, and an inhibitor's group is written as its formula in square brackets.", "series": [{"series": "Selective deposition: HfCp(NMe₂)₃ [(cyclopentadienyl)tris(dimethylamido)hafnium] on a layer of Et₂S [diethyl sulfide] on each surface", "what_changes": "the surface"}, {"series": "Selective deposition: each precursor on a layer of Et₂S [diethyl sulfide] on bare Cu(111)", "what_changes": "the precursor"}, {"series": "Selective deposition: HfCp(NMe₂)₃ [(cyclopentadienyl)tris(dimethylamido)hafnium] on a layer of each inhibitor on bare Cu(111)", "what_changes": "the inhibitor"}], "method": {"slab": "The slab was cut from the bulk crystal, with 4 atomic layers. The lowest 2 are held at the bulk's places. Its pattern was then repeated in a wider cell. Learned potentials proposed the layer's packing. For this record DFT relaxed all but the 54 held atoms of the slab's 164 (Cu₁₀₈C₁₆H₃₆S₄), in a periodic cell of 13.08 by 13.08 Å at 120° (1.48 nm²) that is 30 Å high. Those atoms and that height are the full layer's.", "dft": "Plane-wave PAW DFT, with a cutoff of 510 eV (around which the plane waves fade out), a 2×2 mesh of k-points shifted from Γ by 0.5 and 0.5 of a step, Gaussian smearing of 0.2 eV and a dipole correction. Each gas is one molecule in a box, at the same cutoff. Structures were converged on r²SCAN+rVV10's own forces, to 0.05 eV/Å, or at worst 0.1, unless a doubt says otherwise, by our optimiser, in which a learned potential only chooses the next point. Each energy is then a single point with a search for lower electronic states, magnetic ones included. The values in optB88-vdW and rev-vdW-DF2 are such single points on r²SCAN+rVV10's structures, and not those methods' own minima or saddles.", "search": "The structures were proposed by the potential PET-MAD (PET-MAD-S 1.6, learned from r²SCAN without spin), with D3(BJ) added. For binding, the whole precursor was dropped on the layer from up to 28 starts, and the lowest were briefly annealed with the layer. A reaction's own start counts as bound too, unless the potential's way in to it has a hump that would hinder it. A lower start behind such a hump is noted, or listed as a reaction if it binds by over 1.8 eV. Each search's energies count from the lowest, in DFT, of a few forms of the layer alone, among them any lower one that it had itself made. These reactions were searched, unless a note says otherwise: the sort that is fastest on the clean face and up to two others, at the roomiest places that the layer leaves, and the likeliest of a few sorts of attack on the inhibitor. For each, the precursor was lowered into the layer from up to 28 starts, held with its bonds half made, and annealed. The lowest structures were climbed to saddles, or scanned along those bonds. Where the top was low, the precursor was also drawn back out by stages, to look for a higher point on its way in. DFT then converged the best path's top and its products, but didn't follow the path between them. A saddle has a negative curvature in DFT along the reacting bonds, and may have soft unstable motions besides. Where none was reached, the top is a structure that springs held, without the springs' energy, which can lie above or below the true saddle. Where the way in has a top too, the values are for the one whose free energy at 500 K is estimated to be higher, and each rate takes whichever is higher by its own method and temperature. A second learned potential also annealed some of the best structures, and its structure is used where DFT found that clearly lower. A lower pose or path, or another reaction altogether, may exist.", "states": "All of these are r²SCAN+rVV10's, unless a key names another method. An atom's number is its place in the cell, and a bonded neighbour is any atom within about 1.3 times the sum of the covalent radii, which at a saddle can be a mere contact. Energies count from the surface before the step, with any arriving gas far away. The dipole is the whole cell's, and is positive where its positive end is on top. The room above a site is the mean distance to the inhibitors' nearest heavy atom from points 1.5, 3 and 4.5 Å above it, each counted up to 6 Å. Positions are those of the precursor and the atoms that hold it, with the vacuum along +z.", "rates": "Rates are by transition-state theory, from each named method's energies on r²SCAN+rVV10's structures, with a value for each temperature. The spread is the range of the methods' logarithms. rev-vdW-DF2 and optB88-vdW are close kin, so their agreement shows little. Gases are ideal, with their translation, rigid rotation, symmetry number and spin. Estimated vibrations come from a rule of ours, which turns a gas's rigid motions into soft vibrations and is fitted to calculated ones, so their prefactors are only typical ones. On 919 calculated states, most of them outside that fit, it misses the free energy's thermal part by 12% on average (about 13-fold in a rate at 280 °C), and by far more with bulky ligands, so it's shifted to match a like calculated state where there is one. For a bulky precursor that is bonded or reacting on an insulator's layer, that shift instead comes from fits of ours to how tightly its structure is held, made on about 4,000 calculated states. With each face left out in turn, they miss those states' thermal part by 5% on average (about threefold in a rate at 250 °C). They're less sure in the most crowded states, and at a top that is no saddle. On a conductor's layer the same fits are used, and are less sure, since they were made on insulators. They're corrected there by half of their mean miss on the clean face, for that precursor or else for others. Every site is taken to cover 0.2 nm², to match the calculated one, to ignore its neighbours and to trap each molecule that strikes it while it's empty. Desorption follows from that by detailed balance. “At once” marks a constant over kT/h, about 10¹³ s⁻¹, where this theory fails and no spread is given. A reaction's rate is how fast an unreacted site is converted for good, if that were its only reaction. A product can fall back until its by-product leaves, or until a further step uses it up, which is assumed to take a second. Only the time that a site spends unreacted is counted, so a rate can exceed that step's. An H atom that splits off an arriving molecule on a metal is assumed not to return. The rate includes the wait for a molecule, so it can't exceed the collisions, and methods that all reach that limit may still differ on the barrier. Tunnelling, other conformers and a weakly bound molecule's free gliding are left out, so the spread isn't the whole error. These are single steps on an ideal face, and not rates of growth."}, "known_errors": ["This method's transition states missed our check against measurements: r²SCAN+rVV10 put 18 of 19, mostly of small molecules on silicon and metals, lower against the gas than experiments do, and was off by 0.38 eV on average (76% of their mean size, or 3.7 decades in a rate at 250 °C), and rev-vdW-DF2 by 0.30 eV (59%). A second check judged r²SCAN+rVV10's mean errors by pass marks that we fixed beforehand. Its measurements are mostly of small molecules, and its desorptions mostly of weakly bound ones, near 200 K. The 55 free-energy barriers to desorption from metals were 22% off, mostly too high, which passes, but is no better than guessing one value for all (rev-vdW-DF2 was 30% off, mostly too low, and misses). Without Au and Ag r²SCAN+rVV10's error is 32%, which would miss. The 31 on bare oxides and graphite were 18% off, which passes (rev-vdW-DF2 was 29% off, and misses). The 20 prefactors of desorption were 1.5 decades off, mostly too high, which only just passes, but is no better than guessing one value for all. The 16 free-energy barriers to a first reaction on metals were 26% off, mostly too low, which misses (rev-vdW-DF2 was 26% off, mostly too low, and misses). The 14 free-energy barriers to a layer's decomposition on metals were 51% off, mostly too high, which misses, and is no better than guessing one value for all (rev-vdW-DF2 was 50% off, and misses). The worst was four times too high, in a perfect layer that left its fragments no free site, and 3 more layers gave no value. The 10 chances that a precursor reacts at a collision were 4.2 decades off, too high in 8, which misses, and is no better than guessing one value for all (rev-vdW-DF2 was 4.0 decades off, too high in 8, and misses). About half of those references are our estimates from the dose that saturates a face, whereas the calculation is for its best site. The 12 chances that H₂ or CH₄ reacts at a collision with a metal were 1.6 decades off, too high in 12, which passes (rev-vdW-DF2 was 1.0 decades off, too high in 10, and passes). The 43 full layers' densities were 27% off, which misses. On metals the outcome was right for 42 of 43 molecules that react on heating, and 18 of 27 that leave whole, which misses. Another 5 of its slowest cases hadn't ended. No rate was checked for a precursor of Mo, Ru or Hf, on a native oxide, or for any precursor on a layer.", "The layer is one packing in a small periodic cell, on an ideal slab, and a missing molecule repeats in every cell. A real layer has a range of gaps, and boundaries and dirt, and can spread aside to make room. A co-reactant can also change it, as by hydrolysing a silane's remaining ligands. So these numbers don't say whether a real film grows. No barrier in a layer has been checked against a measurement.", "Forty cases on layers were searched again, from another seed and with twice the effort. In r²SCAN+rVV10, 76 bound states moved by 0.06 eV on average (5% of the binding), and three were lower by 0.2 to 0.9 eV. 126 reactions' tops moved by 0.15 eV (13% of their mean distance from the gas's level): 12 were lower by 0.2 to 1.3 eV, and 14 higher by 0.2 to 1.0. So the fastest rate at 250 °C moved over a hundredfold on 17 of 75 faces. Both searches share their potentials and their rules for sites, and can miss the same path.", "Outside the rates, energies are electronic ones, extrapolated to no smearing, with no zero-point, thermal or entropy terms and no spin–orbit coupling. They hold for this slab and coverage, and the slab's size wasn't varied for this case.", "These are calculated steps on ideal slabs, and no forecast of whether or where a film grows, even where the methods agree. A rule that we built on such steps called 22 of 50 published cases of selective deposition rightly (44%), where always saying “no selectivity” gets 25."], "on_the_full_layer": {"the_layer_alone": {"room_above_the_roomiest_site_Å": 2.5, "work_function_eV": 3.11, "dipole_e_Å": 1.52}, "binding": {"value": {"quantity": "adsorption energy of the whole precursor, which is negative where it binds", "eV": {"r²SCAN+rVV10": -0.74, "optB88-vdW": -0.94, "rev-vdW-DF2": -0.65}, "agreement": "The slab's 3 methods with dispersion agree on the sign, and span 0.29 eV, or 39% of r²SCAN+rVV10's value."}, "held_by": "no bond or hydrogen bond, going by distances", "shortest_distances_Å": {"its H to an inhibitor's H": 2.2}, "height_of_its_Hf_above_the_undisturbed_layer's_highest_heavy_atom_Å": 3.5, "bader_charge_of_the_bound_molecule_e": 0.0}, "reactions": [{"sort": "scission of one of its C–H bonds", "equation": "HfCp(NMe₂)₃ → C₁₁H₂₂HfN₃* + H*, by C–H scission", "outcome": "DFT converged a saddle. On the way in between the inhibitors, the potential found no hump that lay above both its own top of the reaction and a level 1.1 eV under the gas.", "doubts": ["Some of these results are doubtful; see the notes after them."], "values": [{"quantity": "energy of the saddle, from the layer and the gas apart", "eV": {"r²SCAN+rVV10": 0.69, "optB88-vdW": 0.49, "rev-vdW-DF2": 0.8}, "agreement": "The slab's 3 methods with dispersion agree on the sign, and span 0.31 eV, or 45% of r²SCAN+rVV10's value."}, {"quantity": "barrier, from the bound precursor to the saddle", "eV": {"r²SCAN+rVV10": 1.43, "optB88-vdW": 1.44, "rev-vdW-DF2": 1.45}, "agreement": "The slab's 3 methods with dispersion span 0.02 eV, or 1% of r²SCAN+rVV10's value."}, {"quantity": "that top less the same reaction's on the clean face, each from its own reactants apart, in its own cell and at its own best site, which needn't be the same one", "eV": {"r²SCAN+rVV10": 1.34, "optB88-vdW": 1.03, "rev-vdW-DF2": 1.15}, "agreement": "The slab's 3 methods with dispersion agree on the sign, and span 0.31 eV, or 23% of r²SCAN+rVV10's value."}, {"quantity": "reaction energy with all the products on the surface, from the layer and the gas apart", "eV": {"r²SCAN+rVV10": 0.62, "optB88-vdW": 0.33, "rev-vdW-DF2": 0.62}, "agreement": "The slab's 3 methods with dispersion agree on the sign, and span 0.29 eV, or 47% of r²SCAN+rVV10's value."}], "states": [{"state": "the reaction's top", "energy_eV": 0.69, "lengths_Å": {"C187–H191": 2.03, "H191–Cu105": 1.98, "C187–Cu105": 3.07}, "height_of_its_Hf_above_the_undisturbed_layer's_highest_heavy_atom_Å": 2.2, "bonded_neighbours_Å": {"Cu105": "9 Cu at 2.47 to 2.58", "C187": "H193 1.08, H192 1.08, N186 1.33", "H191": "Cu85 1.74, Cu104 1.77"}, "bader_charges_e": {"Cu105": 0.05, "C187": 0.56, "H191": -0.26}, "work_function_eV": 2.35, "dipole_e_Å": 2.14}, {"state": "the products on the surface", "energy_eV": 0.62, "lengths_Å": {"C187–H191": 3.0, "H191–Cu105": 1.75, "C187–Cu105": 3.67}, "height_of_its_Hf_above_the_undisturbed_layer's_highest_heavy_atom_Å": 2.9, "bonded_neighbours_Å": {"Cu105": "H191 1.75, 9 Cu at 2.49 to 2.63", "C187": "H192 1.09, H193 1.09, N186 1.30", "H191": "Cu107 1.72, Cu85 1.73, Cu105 1.75"}, "bader_charges_e": {"Cu105": 0.07, "C187": 0.62, "H191": -0.33}, "work_function_eV": 2.01, "dipole_e_Å": 2.42}], "positions_Å": {"the reaction's top": "Cu85 2.88 5.03 12.20; Cu104 0.74 6.30 12.19; Cu105 2.88 7.52 12.12; Hf165 1.77 6.27 18.08; C166 3.89 6.22 19.34; C167 4.23 6.04 17.98; C168 3.73 4.77 17.57; C169 3.09 4.18 18.67; C170 3.17 5.07 19.77; H171 4.12 7.08 19.95; H172 4.76 6.75 17.36; H173 3.80 4.34 16.58; H174 2.60 3.22 18.67; H175 2.76 4.91 20.75; C176 0.43 8.37 20.01; N177 1.35 8.06 18.93; C178 2.22 9.19 18.64; H179 -0.22 9.22 19.74; H180 0.96 8.64 20.93; H181 -0.20 7.51 20.22; H182 2.86 8.98 17.78; H183 2.86 9.46 19.49; H184 1.62 10.08 18.39; C185 0.79 7.96 15.64; N186 1.80 6.97 16.03; C187 2.74 6.81 15.11; H188 0.08 7.47 14.94; H189 1.24 8.79 15.10; H190 0.25 8.34 16.51; H191 2.11 6.13 13.31; H192 3.48 6.03 15.22; H193 2.97 7.62 14.43; C194 -0.17 4.01 19.39; N195 0.16 5.20 18.65; C196 -1.03 5.80 18.06; H197 -0.62 3.25 18.73; H198 -0.91 4.23 20.18; H199 0.71 3.58 19.86; H200 -1.75 6.10 18.84; H201 -0.79 6.70 17.49; H202 -1.53 5.11 17.38"}, "notes_on_the_results": {"doubts": ["Its saddle wasn't followed down to the reactants and the products.", "Its product has a HfC₁₁H₂₂N₃ with no bond to the face or the layer. Whether that would stay wasn't calculated."]}}, {"sort": "scission of its Hf–NMe₂ bond", "equation": "HfCp(NMe₂)₃ → Hf(C₅H₅)(NMe₂)₂* + NMe₂*"}, {"sort": "an attack at the S that anchors the inhibitor, with a ligand going to the face's Cu", "equation": "[C₄H₉S]* + HfCp(NMe₂)₃ → NMe₂* + [C₄H₉S]Hf(C₅H₅)(NMe₂)₂*", "outcome": "DFT converged a saddle. On the way in between the inhibitors, the potential found no hump that lay above both its own top of the reaction and a level 1.1 eV under the gas.", "doubts": ["Some of these results are doubtful; see the notes after them."], "values": [{"quantity": "energy of the saddle, from the layer and the gas apart", "eV": {"r²SCAN+rVV10": 1.38, "optB88-vdW": 1.22, "rev-vdW-DF2": 1.6}, "agreement": "The slab's 3 methods with dispersion agree on the sign, and span 0.38 eV, or 28% of r²SCAN+rVV10's value."}, {"quantity": "barrier, from the bound precursor to the saddle", "eV": {"r²SCAN+rVV10": 2.12, "optB88-vdW": 2.16, "rev-vdW-DF2": 2.25}, "agreement": "The slab's 3 methods with dispersion span 0.13 eV, or 6% of r²SCAN+rVV10's value."}, {"quantity": "reaction energy with all the products on the surface, from the layer and the gas apart", "eV": {"r²SCAN+rVV10": 0.97, "optB88-vdW": 0.76, "rev-vdW-DF2": 1.12}, "agreement": "The slab's 3 methods with dispersion agree on the sign, and span 0.36 eV, or 37% of r²SCAN+rVV10's value."}], "states": [{"state": "the reaction's top", "energy_eV": 1.38, "lengths_Å": {"Hf165–S139": 2.85, "Hf165–N177": 3.29, "N177–Cu108": 2.01}, "height_of_its_Hf_above_the_undisturbed_layer's_highest_heavy_atom_Å": 1.2, "bonded_neighbours_Å": {"Cu108": "N177 2.01, 9 Cu at 2.52 to 2.71", "S139": "C140 1.85, C138 1.86, Cu89 2.52, Hf165 2.85", "Hf165": "N195 2.01, N186 2.05, H182 2.08, C169 2.48, C168 2.49, C167 2.50, C170 2.52, C166 2.53, S139 2.85", "N177": "C178 1.39, C176 1.45, Cu108 2.01"}, "bader_charges_e": {"Cu108": 0.21, "S139": -0.21, "Hf165": 2.27, "N177": -1.14}, "work_function_eV": 2.68, "dipole_e_Å": 1.87}, {"state": "the products on the surface", "energy_eV": 0.97, "lengths_Å": {"Hf165–S139": 2.64, "Hf165–N177": 5.43, "N177–Cu108": 2.05}, "height_of_its_Hf_above_the_undisturbed_layer's_highest_heavy_atom_Å": 2.0, "bonded_neighbours_Å": {"Cu108": "N177 2.05, 9 Cu at 2.50 to 2.61", "S139": "C140 1.82, C138 1.86, Hf165 2.64", "Hf165": "N195 2.00, N186 2.03, C168 2.48, C167 2.49, C169 2.50, C166 2.52, C170 2.54, C196 2.80, S139 2.64", "N177": "C178 1.45, C176 1.45, Cu95 2.02, Cu108 2.05"}, "bader_charges_e": {"Cu108": 0.19, "S139": -0.26, "Hf165": 2.26, "N177": -1.1}, "work_function_eV": 2.16, "dipole_e_Å": 2.3}], "notes_on_the_results": {"doubts": ["Its saddle wasn't followed down to the reactants and the products."]}}], "not_searched": ["The clean face's reaction HfCp(NMe₂)₃ → Hf(NMe₂)₃* + C₅H₅* wasn't searched here."], "rates": {"celsius": [150, 250, 350], "gas_pressure_Pa": 10, "log10_collisions_with_a_site_per_second": [4.1, 4.1, 4.0], "the_whole_molecule": {"vibrations": "estimated", "entropy_of_adsorption_J_per_mol_K_at_250_C_and_1_bar": -215, "desorption": {"log10_rate_constant_per_second": {"r²SCAN+rVV10": [11.6, "at once", "at once"], "rev-vdW-DF2": [12.7, "at once", "at once"], "optB88-vdW": [9.2, 11.1, 12.4], "spread": [3.5, null, null]}}, "log10_share_of_sites_taken_if_it_did_not_react": {"r²SCAN+rVV10": [-7.5, -9.0, -10.0], "rev-vdW-DF2": [-8.6, -9.8, -10.7], "optB88-vdW": [-5.1, -7.0, -8.3], "spread": [3.5, 2.8, 2.4]}}, "reactions": [{"equation": "HfCp(NMe₂)₃ → C₁₁H₂₂HfN₃* + H*, by C–H scission", "note": "By r²SCAN+rVV10 at 150 °C its H could return within a second, so its rate holds only if that H is carried off.", "vibrations": "estimated", "over_its_transition_state_from_the_bound_molecule": {"log10_prefactor_per_second_at_250_C": 12.3, "arrhenius_activation_energy_eV_at_250_C": {"r²SCAN+rVV10": 1.3, "rev-vdW-DF2": 1.32, "optB88-vdW": 1.31}, "log10_rate_constant_per_second": {"r²SCAN+rVV10": [-3.2, -0.3, 1.8], "rev-vdW-DF2": [-3.5, -0.5, 1.6], "optB88-vdW": [-3.3, -0.3, 1.7], "spread": [0.3, 0.2, 0.2]}}, "log10_reverse_rate_constant_per_second": {"r²SCAN+rVV10": [11.0, 11.2, 11.4], "rev-vdW-DF2": [9.6, 10.1, 10.4], "optB88-vdW": [9.9, 10.3, 10.6], "spread": [1.4, 1.1, 1.0]}, "log10_chance_that_a_colliding_molecule_reacts_before_it_leaves": {"r²SCAN+rVV10": [-14.8, -13.3, -12.3], "rev-vdW-DF2": [-16.2, -14.4, -13.2], "optB88-vdW": [-12.5, -11.4, -10.7], "spread": [3.7, 3.0, 2.5]}, "log10_rate_per_site_per_second_if_it_were_the_only_reaction": {"r²SCAN+rVV10": [-10.7, -9.3, -8.2], "rev-vdW-DF2": [-12.0, -10.3, -9.1], "optB88-vdW": [-8.3, -7.3, -6.6], "spread": [3.7, 3.0, 2.5]}}, {"equation": "HfCp(NMe₂)₃ → Hf(C₅H₅)(NMe₂)₂* + NMe₂*"}, {"equation": "[C₄H₉S]* + HfCp(NMe₂)₃ → NMe₂* + [C₄H₉S]Hf(C₅H₅)(NMe₂)₂*, where the inhibitor's group is in square brackets", "note": "By r²SCAN+rVV10 at 150 °C its product mostly falls back, so its rate rests on the assumed further step, and would be higher if that is quicker.", "vibrations": "estimated", "over_its_transition_state_from_the_bound_molecule": {"log10_prefactor_per_second_at_250_C": 10.7, "log10_rate_constant_per_second": {"r²SCAN+rVV10": [-14.1, -9.3, -6.1], "rev-vdW-DF2": [-15.6, -10.6, -7.2], "optB88-vdW": [-14.6, -9.7, -6.5], "spread": [1.5, 1.3, 1.1]}}, "log10_rate_per_site_per_second_if_it_were_the_only_reaction": {"r²SCAN+rVV10": [-28.4, -26.3, -24.8], "rev-vdW-DF2": [-30.2, -27.7, -26.0], "optB88-vdW": [-26.0, -24.2, -23.1], "spread": [4.2, 3.5, 2.9]}}]}}, "on_the_layer_with_one_molecule_missing": {"the_layer_alone": {"room_above_the_roomiest_site_Å": 4.3, "work_function_eV": 3.37, "dipole_e_Å": 1.3}, "binding": {"value": {"quantity": "adsorption energy of the whole precursor, which is negative where it binds", "eV": {"r²SCAN+rVV10": -0.99, "optB88-vdW": -1.17, "rev-vdW-DF2": -0.8}, "agreement": "The slab's 3 methods with dispersion agree on the sign, and span 0.37 eV, or 37% of r²SCAN+rVV10's value."}, "held_by": "no bond or hydrogen bond, going by distances", "shortest_distances_Å": {"its C to the face's Cu": 2.72}, "height_of_its_Hf_above_the_undisturbed_layer's_highest_heavy_atom_Å": 1.4, "bader_charge_of_the_bound_molecule_e": 0.0}, "reactions": [{"sort": "scission of one of its C–H bonds", "equation": "HfCp(NMe₂)₃ → C₁₁H₂₂HfN₃* + H*, by C–H scission", "outcome": "DFT converged a saddle. On the way in between the inhibitors, the potential found no hump that lay above both its own top of the reaction and a level 1.1 eV under the gas.", "doubts": ["Some of these results are doubtful; see the notes after them."], "values": [{"quantity": "energy of the saddle, from the layer and the gas apart", "eV": {"r²SCAN+rVV10": -0.13, "optB88-vdW": -0.23, "rev-vdW-DF2": 0.07}, "agreement": "The slab's 3 methods with dispersion disagree on the sign, and span 0.30 eV, or 231% of r²SCAN+rVV10's value."}, {"quantity": "barrier, from the bound precursor to the saddle", "eV": {"r²SCAN+rVV10": 0.86, "optB88-vdW": 0.95, "rev-vdW-DF2": 0.87}, "agreement": "The slab's 3 methods with dispersion span 0.09 eV, or 10% of r²SCAN+rVV10's value."}, {"quantity": "that top less the same reaction's on the clean face, each from its own reactants apart, in its own cell and at its own best site, which needn't be the same one", "eV": {"r²SCAN+rVV10": 0.51, "optB88-vdW": 0.31, "rev-vdW-DF2": 0.41}, "agreement": "The slab's 3 methods with dispersion agree on the sign, and span 0.20 eV, or 39% of r²SCAN+rVV10's value."}, {"quantity": "reaction energy with all the products on the surface, from the layer and the gas apart", "eV": {"r²SCAN+rVV10": -0.39, "optB88-vdW": -0.3, "rev-vdW-DF2": -0.03}, "agreement": "The slab's 3 methods with dispersion agree on the sign, and span 0.36 eV, or 92% of r²SCAN+rVV10's value."}], "states": [{"state": "the reaction's top", "energy_eV": -0.13, "lengths_Å": {"C173–H177": 2.01, "H177–Cu85": 1.78, "C173–Cu85": 3.03}, "height_of_its_Hf_above_the_undisturbed_layer's_highest_heavy_atom_Å": 1.5, "bonded_neighbours_Å": {"Cu85": "H177 1.78, 9 Cu at 2.49 to 2.54", "C173": "H178 1.09, H179 1.09, N172 1.31", "H177": "Cu87 1.75, Cu85 1.78, Cu84 1.79"}, "bader_charges_e": {"Cu85": 0.06, "C173": 0.58, "H177": -0.27}, "work_function_eV": 2.53, "dipole_e_Å": 1.98}, {"state": "the products on the surface", "energy_eV": -0.39, "lengths_Å": {"C173–H177": 4.01, "H177–Cu85": 1.74, "C173–Cu85": 3.42}, "height_of_its_Hf_above_the_undisturbed_layer's_highest_heavy_atom_Å": 1.2, "bonded_neighbours_Å": {"Cu85": "H177 1.74, 9 Cu at 2.48 to 2.54", "C173": "H178 1.09, H179 1.10, N172 1.39, Cu88 2.13", "H177": "Cu84 1.71, Cu104 1.73, Cu85 1.74"}, "bader_charges_e": {"Cu85": 0.1, "C173": 0.27, "H177": -0.31}, "work_function_eV": 3.05, "dipole_e_Å": 1.56}], "positions_Å": {"the reaction's top": "Cu84 0.73 3.75 12.16; Cu85 2.88 5.00 12.16; Cu87 2.89 2.51 12.16; Hf151 1.32 2.81 17.35; C152 2.46 1.56 19.20; C153 1.94 2.74 19.76; C154 2.64 3.84 19.20; C155 3.61 3.32 18.30; C156 3.50 1.91 18.30; H157 2.12 0.55 19.41; H158 1.13 2.81 20.48; H159 2.47 4.88 19.42; H160 4.29 3.91 17.70; H161 4.08 1.23 17.69; C162 -1.69 2.30 17.91; N163 -0.58 3.23 17.94; C164 -0.90 4.38 18.75; H165 -1.46 1.42 17.31; H166 -2.59 2.77 17.49; H167 -1.95 1.95 18.92; H168 -0.06 5.08 18.80; H169 -1.16 4.10 19.78; H170 -1.75 4.93 18.33; C171 1.25 5.61 15.80; N172 1.88 4.29 15.87; C173 2.89 4.09 15.05; H174 0.72 5.82 16.72; H175 0.52 5.62 14.97; H176 1.99 6.39 15.60; H177 2.19 3.73 13.20; H178 3.39 3.12 15.03; H179 3.41 4.93 14.59; C180 1.34 -0.37 16.55; N181 1.12 1.04 16.45; C182 0.31 1.38 15.28; H183 0.41 -0.91 16.80; H184 2.08 -0.60 17.32; H185 1.69 -0.78 15.59; H186 0.14 2.46 15.19; H187 0.82 1.08 14.35; H188 -0.68 0.90 15.29"}, "notes_on_the_results": {"doubts": ["Its saddle wasn't followed down to the reactants and the products."]}}, {"sort": "scission of its Hf–NMe₂ bond", "equation": "HfCp(NMe₂)₃ → Hf(C₅H₅)(NMe₂)₂* + NMe₂*", "outcome": "DFT converged a saddle.", "doubts": ["Some of these results are doubtful; see the notes after them."], "values": [{"quantity": "energy of the saddle, from the layer and the gas apart", "eV": {"r²SCAN+rVV10": 0.19, "optB88-vdW": 0.49, "rev-vdW-DF2": 0.74}, "agreement": "The slab's 3 methods with dispersion agree on the sign, and span 0.55 eV, or 289% of r²SCAN+rVV10's value."}, {"quantity": "barrier, from the bound precursor to the saddle", "eV": {"r²SCAN+rVV10": 1.18, "optB88-vdW": 1.67, "rev-vdW-DF2": 1.54}, "agreement": "The slab's 3 methods with dispersion span 0.49 eV, or 42% of r²SCAN+rVV10's value."}, {"quantity": "that top less the same reaction's on the clean face, each from its own reactants apart, in its own cell and at its own best site, which needn't be the same one", "eV": {"r²SCAN+rVV10": 0.97, "optB88-vdW": 0.89, "rev-vdW-DF2": 0.94}, "agreement": "The slab's 3 methods with dispersion agree on the sign, and span 0.08 eV, or 8% of r²SCAN+rVV10's value."}, {"quantity": "reaction energy with all the products on the surface, from the layer and the gas apart", "eV": {"r²SCAN+rVV10": -0.01, "optB88-vdW": 0.33, "rev-vdW-DF2": 0.57}, "agreement": "The slab's 3 methods with dispersion lie on both sides of zero, and span 0.58 eV."}], "states": [{"state": "the reaction's top", "energy_eV": 0.19, "lengths_Å": {"Hf151–N172": 3.07, "Hf151–Cu86": 2.99, "N172–Cu84": 1.98}, "height_of_its_Hf_above_the_undisturbed_layer's_highest_heavy_atom_Å": -0.6, "bonded_neighbours_Å": {"Cu84": "N172 1.98, 9 Cu at 2.47 to 2.78, Hf151 3.26", "Cu86": "9 Cu at 2.46 to 2.61, Hf151 2.99", "Hf151": "N163 2.03, N181 2.07, C155 2.51, C152 2.52, C156 2.52, C154 2.53, C153 2.54, C162 2.84, Cu86 2.99, Cu84 3.26", "N172": "C173 1.45, C171 1.46, Cu84 1.98"}, "bader_charges_e": {"Cu84": 0.16, "Cu86": -0.3, "Hf151": 2.22, "N172": -1.14}, "work_function_eV": 2.95, "dipole_e_Å": 1.63}, {"state": "the products on the surface", "energy_eV": -0.01, "lengths_Å": {"Hf151–N172": 3.95, "Hf151–Cu86": 2.84, "N172–Cu84": 2.02}, "height_of_its_Hf_above_the_undisturbed_layer's_highest_heavy_atom_Å": -0.7, "bonded_neighbours_Å": {"Cu84": "N172 2.02, 9 Cu at 2.47 to 2.78", "Cu86": "9 Cu at 2.47 to 2.62, Hf151 2.84", "Hf151": "N163 2.03, N181 2.05, C155 2.49, C156 2.50, C152 2.53, C154 2.54, C153 2.56, C162 2.86, Cu86 2.84", "N172": "C173 1.45, C171 1.46, Cu104 1.99, Cu84 2.02"}, "bader_charges_e": {"Cu84": 0.16, "Cu86": -0.37, "Hf151": 2.19, "N172": -1.11}, "work_function_eV": 2.86, "dipole_e_Å": 1.7}], "notes_on_the_results": {"doubts": ["Its saddle wasn't followed down to the reactants and the products.", "The search moved inhibitors by up to 2.1 Å across the face, and the energies include that. No barrier to those moves was calculated, so the layer may block more than this shows."]}}, {"sort": "an attack at the S that anchors the inhibitor, with a ligand going to the face's Cu", "equation": "[C₄H₉S]* + HfCp(NMe₂)₃ → NMe₂* + [C₄H₉S]Hf(C₅H₅)(NMe₂)₂*", "outcome": "DFT converged a saddle. On the way in between the inhibitors, the potential found no hump that lay above both its own top of the reaction and a level 1.1 eV under the gas.", "doubts": ["Some of these results are doubtful; see the notes after them."], "values": [{"quantity": "energy of the saddle, from the layer and the gas apart", "eV": {"r²SCAN+rVV10": 1.01, "optB88-vdW": 1.01, "rev-vdW-DF2": 1.33}, "agreement": "The slab's 3 methods with dispersion agree on the sign, and span 0.32 eV, or 32% of r²SCAN+rVV10's value."}, {"quantity": "barrier, from the bound precursor to the saddle", "eV": {"r²SCAN+rVV10": 2.0, "optB88-vdW": 2.19, "rev-vdW-DF2": 2.13}, "agreement": "The slab's 3 methods with dispersion span 0.19 eV, or 9% of r²SCAN+rVV10's value."}, {"quantity": "reaction energy with all the products on the surface, from the layer and the gas apart", "eV": {"r²SCAN+rVV10": 0.29, "optB88-vdW": 0.28, "rev-vdW-DF2": 0.57}, "agreement": "The slab's 3 methods with dispersion agree on the sign, and span 0.29 eV, or 100% of r²SCAN+rVV10's value."}], "states": [{"state": "the reaction's top", "energy_eV": 1.01, "lengths_Å": {"Hf151–S111": 2.71, "Hf151–N163": 3.7, "N163–Cu101": 1.96}, "height_of_its_Hf_above_the_undisturbed_layer's_highest_heavy_atom_Å": 1.0, "bonded_neighbours_Å": {"Cu101": "N163 1.96, 9 Cu at 2.46 to 2.68", "S111": "C110 1.85, C112 1.87, Hf151 2.71", "Hf151": "N181 2.03, N172 2.05, C154 2.45, C155 2.46, C153 2.50, C156 2.53, C152 2.55, S111 2.71", "N163": "C162 1.45, C164 1.45, Cu101 1.96"}, "bader_charges_e": {"Cu101": 0.22, "S111": -0.25, "Hf151": 2.29, "N163": -1.11}, "work_function_eV": 2.45, "dipole_e_Å": 2.06}, {"state": "the products on the surface", "energy_eV": 0.29, "lengths_Å": {"Hf151–S111": 2.61, "Hf151–N163": 5.15, "N163–Cu101": 2.04}, "height_of_its_Hf_above_the_undisturbed_layer's_highest_heavy_atom_Å": 1.7, "bonded_neighbours_Å": {"Cu101": "N163 2.04, 9 Cu at 2.49 to 2.62", "S111": "C112 1.82, C110 1.85, Hf151 2.61", "Hf151": "N181 2.01, N172 2.03, C155 2.46, C154 2.48, C156 2.49, C153 2.53, C152 2.55, S111 2.61", "N163": "C164 1.45, C162 1.45, Cu96 2.02, Cu101 2.04"}, "bader_charges_e": {"Cu101": 0.18, "S111": -0.26, "Hf151": 2.27, "N163": -1.1}, "work_function_eV": 2.16, "dipole_e_Å": 2.3}], "notes_on_the_results": {"doubts": ["Its saddle wasn't followed down to the reactants and the products."]}}], "not_searched": ["The clean face's reaction HfCp(NMe₂)₃ → Hf(NMe₂)₃* + C₅H₅* wasn't searched here."], "rates": {"celsius": [150, 250, 350], "gas_pressure_Pa": 10, "log10_collisions_with_a_site_per_second": [4.1, 4.1, 4.0], "the_whole_molecule": {"vibrations": "estimated", "entropy_of_adsorption_J_per_mol_K_at_250_C_and_1_bar": -215, "desorption": {"log10_prefactor_per_second_at_250_C": 19.1, "arrhenius_activation_energy_eV_at_250_C": {"r²SCAN+rVV10": 0.88, "rev-vdW-DF2": 0.69, "optB88-vdW": 1.06}, "log10_rate_constant_per_second": {"r²SCAN+rVV10": [8.6, 10.7, 12.0], "rev-vdW-DF2": [10.9, 12.5, "at once"], "optB88-vdW": [6.4, 8.9, 10.5], "spread": [4.5, 3.6, null]}}, "log10_share_of_sites_taken_if_it_did_not_react": {"r²SCAN+rVV10": [-4.5, -6.6, -8.0], "rev-vdW-DF2": [-6.8, -8.4, -9.5], "optB88-vdW": [-2.3, -4.8, -6.5], "spread": [4.5, 3.6, 3.0]}}, "reactions": [{"equation": "HfCp(NMe₂)₃ → C₁₁H₂₂HfN₃* + H*, by C–H scission", "note": "By r²SCAN+rVV10 at 150 °C its H could return within a second, so its rate holds only if that H is carried off.", "vibrations": "estimated", "over_its_transition_state_from_the_bound_molecule": {"log10_prefactor_per_second_at_250_C": 12.7, "arrhenius_activation_energy_eV_at_250_C": {"r²SCAN+rVV10": 0.73, "rev-vdW-DF2": 0.74, "optB88-vdW": 0.82}, "log10_rate_constant_per_second": {"r²SCAN+rVV10": [4.0, 5.7, 6.8], "rev-vdW-DF2": [3.9, 5.6, 6.8], "optB88-vdW": [3.0, 4.8, 6.1], "spread": [1.0, 0.9, 0.7]}}, "log10_reverse_rate_constant_per_second": {"r²SCAN+rVV10": [10.2, 10.9, 11.3], "rev-vdW-DF2": [12.2, 12.5, 12.7], "optB88-vdW": [12.5, 12.7, 12.9], "spread": [2.3, 1.8, 1.6]}, "log10_chance_that_a_colliding_molecule_reacts_before_it_leaves": {"r²SCAN+rVV10": [-4.6, -5.0, -5.2], "rev-vdW-DF2": [-7.0, -7.0, -6.9], "optB88-vdW": [-3.6, -4.2, -4.6], "spread": [3.4, 2.8, 2.3]}, "log10_rate_per_site_per_second_if_it_were_the_only_reaction": {"r²SCAN+rVV10": [-0.5, -0.9, -1.1], "rev-vdW-DF2": [-2.9, -2.9, -2.9], "optB88-vdW": [0.5, -0.1, -0.6], "spread": [3.4, 2.8, 2.3]}}, {"equation": "HfCp(NMe₂)₃ → Hf(C₅H₅)(NMe₂)₂* + NMe₂*", "note": "By r²SCAN+rVV10 at 150 °C its product mostly falls back, so its rate rests on the assumed further step, and would be higher if that is quicker, as when its parts move apart on the metal or one of them desorbs.", "vibrations": "estimated", "over_its_transition_state_from_the_bound_molecule": {"log10_prefactor_per_second_at_250_C": 9.8, "log10_rate_constant_per_second": {"r²SCAN+rVV10": [-3.9, -1.3, 0.5], "rev-vdW-DF2": [-8.2, -4.8, -2.4], "optB88-vdW": [-9.7, -6.0, -3.4], "spread": [5.8, 4.7, 3.9]}}, "log10_rate_per_site_per_second_if_it_were_the_only_reaction": {"r²SCAN+rVV10": [-18.4, -18.4, -18.4], "rev-vdW-DF2": [-25.3, -24.0, -23.1], "optB88-vdW": [-22.4, -21.7, -21.2], "spread": [6.9, 5.6, 4.7]}}, {"equation": "[C₄H₉S]* + HfCp(NMe₂)₃ → NMe₂* + [C₄H₉S]Hf(C₅H₅)(NMe₂)₂*, where the inhibitor's group is in square brackets", "note": "By r²SCAN+rVV10 at 150 °C its product mostly falls back, so its rate rests on the assumed further step, and would be higher if that is quicker.", "vibrations": "estimated", "over_its_transition_state_from_the_bound_molecule": {"log10_prefactor_per_second_at_250_C": 11.4, "log10_rate_constant_per_second": {"r²SCAN+rVV10": [-11.9, -7.5, -4.4], "rev-vdW-DF2": [-13.5, -8.7, -5.5], "optB88-vdW": [-14.2, -9.3, -5.9], "spread": [2.3, 1.8, 1.5]}}, "log10_rate_per_site_per_second_if_it_were_the_only_reaction": {"r²SCAN+rVV10": [-19.8, -19.1, -18.7], "rev-vdW-DF2": [-23.2, -21.9, -21.0], "optB88-vdW": [-19.7, -19.1, -18.6], "spread": [3.5, 2.8, 2.4]}}]}}, "run_times": ["annealing of the layer with the learned potential PET-MAD and D3(BJ), 2 runs (150 to 164 atoms): 424 to 443 s each on 16 vCPUs (AMD EPYC).", "search for the precursor's poses on the layer with the learned potential PET-MAD and D3(BJ), 2 runs (188 to 202 atoms): 961 to 1,094 s each on 16 vCPUs (AMD EPYC, Intel Xeon).", "search for the precursor's reaction in the layer with the learned potential PET-MAD and D3(BJ), 6 runs (188 to 202 atoms): 2,614 to 5,194 s each on 16 vCPUs (AMD EPYC, Intel Xeon).", "r²SCAN+rVV10 relaxation of a molecule in the DFT code, with the learned potential PET-MAD choosing the steps (38 atoms): 99 s on 16 vCPUs (AMD EPYC).", "r²SCAN+rVV10 single point of a molecule in the DFT code, with a search for lower electronic states (38 atoms): 65 s on 16 vCPUs (AMD EPYC).", "r²SCAN+rVV10 relaxation, with the learned potential PET-MAD choosing the steps, 24 runs (150 to 202 atoms): 62 to 2,897 s each on 16 vCPUs (AMD EPYC, Intel Xeon).", "anneals by molecular dynamics, and relaxations with a learned potential, and not DFT, 14 runs (188 to 202 atoms): 77 to 241 s each on one shared H100.", "r²SCAN+rVV10 single point, with a search for lower electronic states, 16 runs (150 to 202 atoms): 1,294 to 5,323 s each on 16 vCPUs (AMD EPYC, Intel Xeon).", "r²SCAN+rVV10 search for a saddle in the DFT code, with the learned potential PET-MAD choosing the steps, 12 runs (188 to 202 atoms): 401 to 3,694 s each on 16 vCPUs (AMD EPYC, Intel Xeon).", "rev-vdW-DF2 single point, with a search for lower electronic states, 11 runs (150 to 202 atoms): 514 to 2,118 s each on 16 vCPUs (AMD EPYC, Intel Xeon).", "optB88-vdW single point, with a search for lower electronic states, 10 runs (150 to 202 atoms): 789 to 3,028 s each on 16 vCPUs (AMD EPYC, Intel Xeon).", "rev-vdW-DF2 single point of a molecule in the DFT code, with a search for lower electronic states (38 atoms): 35 s on 16 vCPUs (AMD EPYC).", "optB88-vdW single point of a molecule in the DFT code, with a search for lower electronic states (38 atoms): 25 s on 16 vCPUs (AMD EPYC).", "a run of the DFT code that needed more memory, 11 runs (188 to 202 atoms): 856 to 3,538 s each on 16 vCPUs (AMD EPYC, Intel Xeon).", "rev-vdW-DF2 single point, with a search for lower electronic states, 5 runs (188 to 202 atoms): 383 to 1,335 s each on 32 vCPUs (AMD EPYC, Intel Xeon).", "optB88-vdW single point, with a search for lower electronic states, 6 runs (188 to 202 atoms): 381 to 1,589 s each on 32 vCPUs (AMD EPYC, Intel Xeon)."]}